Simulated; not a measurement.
{"formula": "Bi5Ir2O12", "space_group": "C2/m", "property": "effective masses", "method": {"name": "HSE06 without spin–orbit coupling or phonons, as the bare bands' conductivity masses, averaged over each edge's carriers at 300 K", "program": "dft"}, "notes": ["Holes at 300 K, from the DFT code's levels in HSE06, without spin–orbit coupling, which isn't set up here for magnets. The sums are on a k-mesh of 1,440 points, which is filled where there are carriers. HSE06's levels were found at 345 distinct points, and give a gap of 0.14 eV.", "Spin–orbit coupling on its heavy atoms can change the masses markedly.", "The remaining notes are on the crystal's structure and ground state.", "Without a U, r²SCAN can turn an insulating oxide or halide with moments into a metal.", "r²SCAN can give a metal moments that are too large, or that the real one lacks, and can choose the wrong order."], "caution": "Some of these results are doubtful; see the notes after them.", "structure": {"cell": {"a": 12.683, "b": 6.151, "c": 7.362, "beta": 106.81}, "sites": [["Bi", "2a", 0, 0, 0], ["Bi", "4i", 0.3013, 0, 0.1447], ["Bi", "4i", 0.3041, 0, 0.6653], ["Ir", "4h", 0, 0.2477, 0.5], ["O", "4i", 0.0021, 0, 0.3296], ["O", "4i", 0.4966, 0, 0.6748], ["O", "8j", 0.1533, 0.2458, 0.0842], ["O", "8j", 0.1617, 0.2646, 0.5854]], "relaxed_in": "r²SCAN", "starting_structure": "a calculated one from the Alexandria database"}, "values": {"electron_mass_mₑ": 1.1, "electron_mass_in_the_lightest_direction_mₑ": 0.49, "electron_mass_in_the_heaviest_direction_mₑ": 7.5, "electron_density_of_states_mass_mₑ": 2.9, "effective_density_of_conduction_states_at_300_K_per_cm3": 1.2e+20, "hole_mass_mₑ": 0.77, "hole_mass_in_the_lightest_direction_mₑ": 0.42, "hole_mass_in_the_heaviest_direction_mₑ": 1.6, "hole_density_of_states_mass_mₑ": 0.94, "effective_density_of_valence_states_at_300_K_per_cm3": 2.3e+19}, "ground_state": {"method": "r²SCAN", "program": "dft", "energy_above_hull_meV_per_atom": 47, "magnetic_order": "antiferromagnetic"}, "notes_on_the_results": {"notes": ["Electrons at 300 K, from the DFT code's levels in HSE06, without spin–orbit coupling, which isn't set up here for magnets. The sums are on a k-mesh of 864 points, which is filled where there are carriers. HSE06's levels were found at 435 distinct points, and give a gap of 0.14 eV.", "Over all their valleys, the conductivity mass is 0.49 mₑ at 2° from a, 1.98 along b and 7.46 at 2° from the normal to the ab plane, with a harmonic mean of 1.11. The density-of-states mass is 2.90 mₑ, and so the complexity factor is 4.2, which is that mass over the conductivity mass's harmonic mean in all three directions, both unrounded, to the power 3/2. Among the calculated states within 0.1 eV of the edge, the next band of its spin lies at least 0.25 eV higher at the same wavevector.", "The magnetic cell is twice as large as the crystal's primitive cell. That folds the bands, so the next band can be the same one, brought from another wavevector.", "In these bands the largest site moment is 0.57 μB, against r²SCAN's 0.25 μB. The masses are averaged over any magnetic domains, with the moments held in their order, which a real crystal may have lost at 300 K.", "The least direct gap is only 0.37 eV. Light masses often go nearly as that gap, and then share HSE06's error in it. Their mean at 300 K can be well above the mass at the edge itself.", "Over all their valleys, the conductivity mass is 0.42 mₑ at 10° from a, 1.09 along b and 1.61 at 10° from the normal to the ab plane, with a harmonic mean of 0.77. The density-of-states mass is 0.94 mₑ, and so the complexity factor is 1.4, which is that mass over the conductivity mass's harmonic mean in all three directions, both unrounded, to the power 3/2. Among the calculated states within 0.1 eV of the edge, the next band of its spin lies at least 0.68 eV lower at the same wavevector.", "HSE06 can hold up moments and open a false gap in a compound of a 4d or 5d metal that is really a metal, as many ruthenates and molybdates are.", "The remaining notes are on the crystal's structure and ground state.", "Spin–orbit coupling takes the ground state's density of states at the Fermi level from 0.24 to 0.31 per eV per atom.", "The moments vanish in a run with spin–orbit coupling, so the magnetic order that is given may exist only without it."], "on_the_method": {"known_error": "We have no test on magnets or on so narrow a gap, and in our tests on 15 crystals without moments and with gaps over 1 eV, HSE06's electron masses were typically 10% from the measured ones, while holes' are less sure."}}, "run_times": {"this_property": ["HSE06 single point with band energies, 106 runs (38 atoms, 24 k-points, spin-polarised): from 27 min (bands at 10 k-points) to 2.1 h (bands at 8 k-points) on 32 vCPUs, summing to 127 h.", "PBEsol+U single point, 6 runs (38 atoms, 4 k-points, spin-polarised): 10 to 18 s each on 4 vCPUs (AMD EPYC), summing to 86 s.", "PBEsol+U search for the lowest filling of the orbitals (38 atoms, 4 k-points, spin-polarised, light settings): 87 s on 4 vCPUs (AMD EPYC).", "Together these used 4079 vCPU-hours."]}}